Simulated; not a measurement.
{"formula": "BaCo4Sb2O12", "space_group": "I4/m", "property": "magnetic ground state among collinear orders", "method": {"name": "r²SCAN+U (U = 2.3 eV on Co)", "program": "dft", "known_error": "On oxides and halides with a U in our tests, it told rightly whether a magnet has a net moment or is an antiferromagnet in 158 of 184, missed measured ordered moments by 0.3 μB on average, and gave an order to 10 of 11 that really have none. Its competing phases and elements may have used any of our builds. Put on one zero, their energies agreed within 0.13 meV per atom in nine of ten, but about one magnetic run in fifty ended in another state."}, "notes": ["The values leave out spin–orbit coupling.", "In a compound of low-spin Fe, Co or Ni without moments, the gap in r²SCAN+U can be too wide as well as too narrow."], "values": {"magnetic_order": "none", "kind_of_order_is_decided_in_this_method": true, "net_moment_μB_per_formula_unit": 0.0}, "structure": {"cell": {"a": 9.834, "c": 8.823}, "sites": [["Ba", "4e", 0, 0, 0.2115], ["Co", "16i", 0.1522, 0.3292, 0.1662], ["Sb", "8h", 0.1601, 0.6463, 0], ["O", "8h", 0.1486, 0.1983, 0], ["O", "8h", 0.1594, 0.4492, 0], ["O", "16i", 0.0402, 0.6708, 0.1741], ["O", "16i", 0.1554, 0.2006, 0.332]], "relaxed_in": "r²SCAN+U (U = 2.3 eV on Co)", "starting_structure": "a guess, made by putting other elements into another crystal's structure, and relaxing or resizing it with learned potentials"}, "ground_state": {"method": "r²SCAN+U", "program": "dft", "energy_above_hull_meV_per_atom": 7}, "notes_on_the_results": {"notes": ["This is the lowest state found from six collinear starts. With the two compared states relaxed and with the full k-points, this state lies 354 meV per Co below parallel spins. Of the final runs with clear moments, the lowest is antiferromagnetic, with moments of up to 3.0 μB, and lies 282 meV per Co above the ground state.", "A run that starts from free atoms' orbitals, with high parallel spins, ends instead in another insulating state with moments of 3.0 μB. That lies 182 meV per atom above the lowest state that a search of the orbitals finds, with both on a starting guess that a learned potential had relaxed and DFT hadn't."]}}